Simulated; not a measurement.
{"formula": "RhPtZn4Ge2", "space_group": "P-6m2", "property": "relaxed structure and formation energy", "method": {"name": "r²SCAN", "program": "dft", "known_error": "On alloys and other crystals with few anions or none in our tests, it missed measured formation enthalpies by 0.05 eV per atom and volumes by 1.5% on average. Its competing phases and elements may have used any of our builds. Put on one zero, their energies agreed within 0.13 meV per atom in nine of ten, but about one magnetic run in fifty ended in another state."}, "notes": ["A learned potential took the relaxation's first steps, and DFT finished it. No distortion of lower symmetry was looked for, except any that an order of spins or orbitals brings, so the crystal may be unstable against one.", "The values with spin–orbit coupling rest on a further run, with no atom moved. All the others leave it out.", "The hull is built from a list of measured and predicted phases of these elements, in the same method. Most of those were relaxed by a learned potential and then loosely by DFT, which in a few left the potential's cell as it was.", "In our tests the cohesive energies of 22 transition metals missed by 0.4 eV per atom on average, and a compound carries its elements' errors in proportion.", "The states at the Fermi level are averaged over about 0.1 eV.", "A label such as Zn1 counts that element's sites, in the structure's order.", "The formation energy is relative to fcc Rh, fcc Pt, hcp Zn and diamond Ge.", "Our list of phases has no other structure of this formula, so none was compared."], "structure": {"cell": {"a": 4.208, "c": 8.087}, "sites": [["Rh", "1a", 0, 0, 0], ["Pt", "1d", "1/3", "2/3", 0.5], ["Zn", "2g", 0, 0, 0.3194], ["Zn", "2h", "1/3", "2/3", 0.1703], ["Ge", "1e", "2/3", "1/3", 0], ["Ge", "1f", "2/3", "1/3", 0.5]], "relaxed_in": "r²SCAN", "before_relaxation": {"source": "a calculated one from the Open Quantum Materials Database", "space_group": "P-6m2", "cell": {"a": 4.257, "c": 8.178}, "sites": [["Rh", "1a", 0, 0, 0], ["Pt", "1d", "1/3", "2/3", 0.5], ["Zn", "2g", 0, 0, 0.3198], ["Zn", "2h", "1/3", "2/3", 0.1715], ["Ge", "1e", "2/3", "1/3", 0], ["Ge", "1f", "2/3", "1/3", 0.5]]}}, "values": {"formation_energy_eV_per_atom": -0.307, "energy_above_hull_meV_per_atom": 71, "cohesive_energy_eV_per_atom": 3.4, "band_gap_eV": 0.0, "states_at_fermi_level_per_eV_per_atom": 0.19, "unenhanced_sommerfeld_coefficient_mJ_per_K2_per_mol_of_atoms": 0.44, "density_g_per_cm3": 9.44, "volume_Å3_per_atom": 15.5, "magnetic_order": "none", "formation_energy_with_spin_orbit_eV_per_atom": -0.302, "band_gap_with_spin_orbit_eV": 0.0, "states_at_fermi_level_with_spin_orbit_per_eV_per_atom": 0.19, "dimensions_of_bonding": 3, "is_polar": false, "nearest_neighbours_Å": {"Pt–Ge": 2.43, "Rh–Ge": 2.43, "Rh–Zn": 2.58, "Pt–Zn": 2.67}, "neighbours": {"Rh": "3 Ge at 2.43 Å and 8 Zn (2 at 2.58 and 6 at 2.79 Å)", "Pt": "3 Ge at 2.43 Å and 8 Zn (2 at 2.67 and 6 at 2.83 Å)", "Zn1": "1 Rh at 2.58 Å, 4 Zn (3 at 2.71 and 1 at 2.92 Å), 3 Pt at 2.83 Å and 3 Ge at 2.83 Å", "Zn2": "1 Pt at 2.67 Å, 4 Zn (3 at 2.71 and 1 at 2.75 Å), 3 Rh at 2.79 Å and 3 Ge at 2.79 Å", "Ge1": "3 Rh at 2.43 Å and 6 Zn at 2.79 Å", "Ge2": "3 Pt at 2.43 Å and 6 Zn at 2.83 Å"}, "lowest_mixture_of_other_formulas": [{"formula": "PtZn3", "space_group": "I4/mmm", "share_of_atoms": 0.5, "formation_energy_eV_per_atom": -0.441, "structure_is_from": "the Materials Project"}, {"formula": "RhGe", "space_group": "Pnma", "share_of_atoms": 0.167, "formation_energy_eV_per_atom": -0.558, "structure_is_from": "the Materials Project"}, {"formula": "RhZn3", "space_group": "I4/mmm", "share_of_atoms": 0.167, "formation_energy_eV_per_atom": -0.386, "structure_is_from": "Alexandria"}, {"formula": "Ge", "share_of_atoms": 0.167}], "energy_above_that_mixture_meV_per_atom": 71}, "notes_on_the_results": {"notes": ["No lower state came from starting with parallel spins."]}, "run_times": {"relaxation_and_ground_state": ["The learned potential PET-MAD, first guess at the structure, which DFT may not use (8 atoms): 13 s on 4 vCPUs (AMD EPYC).", "r²SCAN single point, 5 runs (8 atoms): from 9 s (405 k-points, light settings) to 16 s (864 k-points) on 4 vCPUs (AMD EPYC), summing to 65 s.", "r²SCAN relaxation (8 atoms, 405 k-points, 5 steps): 20 s on 4 vCPUs (AMD EPYC).", "r²SCAN single point with band energies (8 atoms, 500 k-points, bands at 158 k-points): 29 s on 4 vCPUs (AMD EPYC).", "r²SCAN single point with density of states (8 atoms, 196 k-points, 1,568-point k-mesh for the density of states): 19 s on 4 vCPUs (AMD EPYC).", "r²SCAN+SOC single point with density of states (8 atoms, 196 k-points, 1,568-point k-mesh for the density of states): 19 s on 16 vCPUs (AMD EPYC).", "Together these used 15 vCPU-minutes."]}}